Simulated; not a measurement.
{"material": "amorphous Sb₃₂As₂₁Te₄₇", "nominal_atomic_percent": {"As": 21.0, "Sb": 32.0, "Te": 47.0}, "how_its_cells_were_made": "A learned potential (a NEP) cooled 6 melts of about 100 atoms (starting temperature 1200 K) at 0.7 to 2.1 K/ps, under 0.3 GPa, and another, PET-MAD, annealed them. VASP, in r²SCAN+rVV10 without spin, then relaxed each glass's atoms and volume at 0 K. The melts were cooled under a load, which was chosen to bring six trial glasses near their measured densities. So fast a quench leaves more disorder than a real glass has, and the composition may really crystallise or unmix.", "remarks": ["Some of these results are doubtful; see the notes after them."], "cell": "Number 3 of 5. One cell's values scatter about the glass's.", "atoms_in_the_cell": {"As": 21, "Sb": 33, "Te": 48}, "structure": {"method": "A learned potential's quench, last relaxed in r²SCAN+rVV10 by our DFT code.", "cubic_cell_side_angstrom": 14.969, "positions_angstrom": {"As": [[7.34, 5.1, 10.98], [12.23, 11.12, 12.09], [4.97, 7.88, 9.68], [2.82, 8.7, 10.61], [2.16, 6.47, 13.47], [11.54, 12.0, 3.78], [8.54, 3.57, 1.87], [3.84, 10.36, 7.81], [0.82, 0.22, 6.4], [6.18, 14.2, 14.51], [5.52, 6.6, 11.69], [13.41, 10.59, 0.71], [13.67, 4.28, 10.44], [3.82, 12.85, 2.09], [11.91, 9.87, 2.61], [8.24, 1.74, 12.56], [3.53, 8.47, 13.01], [7.59, 9.38, 13.78], [13.68, 5.41, 12.66], [11.98, 9.5, 13.95], [13.75, 14.73, 13.9]], "Sb": [[14.7, 3.08, 1.38], [13.15, 14.94, 4.5], [14.72, 1.95, 11.33], [7.47, 9.6, 9.38], [7.71, 4.21, 13.53], [12.63, 13.22, 0.89], [7.69, 1.15, 9.02], [9.81, 9.85, 0.55], [0.58, 2.81, 7.17], [6.01, 8.38, 5.27], [9.71, 11.91, 11.47], [3.48, 4.79, 11.82], [3.89, 12.04, 14.1], [9.14, 11.63, 4.98], [0.83, 0.52, 0.5], [6.15, 11.46, 1.8], [8.49, 0.51, 14.94], [3.83, 6.01, 0.56], [12.23, 9.03, 10.36], [14.53, 7.56, 7.22], [2.36, 5.92, 4.08], [4.02, 5.92, 7.94], [4.2, 13.0, 4.83], [0.09, 12.82, 12.5], [10.4, 2.08, 5.93], [11.61, 13.83, 8.29], [11.21, 3.32, 2.13], [10.38, 7.95, 6.37], [5.68, 0.89, 12.33], [8.54, 6.18, 2.62], [10.99, 5.21, 12.9], [2.14, 14.26, 8.59], [6.74, 3.81, 6.19]], "Te": [[6.22, 11.21, 7.06], [13.98, 9.06, 4.76], [10.98, 0.53, 2.65], [10.38, 5.65, 4.73], [10.52, 7.05, 0.73], [6.39, 7.67, 0.37], [14.9, 13.52, 2.74], [4.65, 0.29, 1.37], [9.88, 13.08, 14.34], [9.08, 3.76, 7.81], [14.05, 2.62, 4.3], [2.49, 3.71, 1.99], [8.41, 9.17, 3.75], [14.72, 6.94, 1.15], [8.07, 7.22, 7.9], [11.5, 2.78, 14.32], [5.83, 1.17, 6.9], [1.72, 5.79, 9.57], [11.22, 3.34, 10.7], [2.1, 11.77, 6.38], [12.88, 11.39, 6.05], [4.42, 9.94, 3.48], [9.3, 14.52, 6.7], [2.11, 2.02, 9.63], [6.23, 13.96, 10.26], [5.08, 3.56, 14.26], [1.2, 2.85, 13.57], [14.37, 9.99, 8.67], [7.48, 13.34, 3.43], [3.51, 11.31, 10.36], [5.84, 10.87, 12.16], [2.95, 3.71, 5.92], [2.14, 8.19, 1.91], [2.63, 14.13, 12.68], [10.69, 14.48, 10.84], [5.79, 3.25, 9.95], [2.78, 0.49, 4.68], [14.37, 7.82, 11.96], [2.92, 7.96, 6.27], [1.69, 10.21, 13.84], [7.75, 2.25, 4.02], [5.37, 5.9, 3.73], [10.04, 10.84, 8.68], [12.56, 1.54, 7.95], [12.12, 6.3, 8.0], [14.63, 13.49, 9.73], [14.15, 6.13, 3.72], [8.87, 8.2, 11.84]]}}, "density": {"method": "The volume that VASP's r²SCAN+rVV10 gave after the learned potential's quench.", "known_error": "It was about 4% under the measured density in 32 chalcogenide glasses and films.", "g_per_cm3": 5.8}, "thermal_conductivity": {"method": "Calculated by the harmonic theory of Allen and Feldman, in r²SCAN+rVV10 without spin, by our plane-wave PAW DFT code. That relaxed the cell's atoms again at its volume, to 0.003 eV/Å, and found its force constants by perturbation theory, at 300 eV and Γ. They were interpolated to 4×4×4 wavevectors. The long-ranged forces of the Born charges are left out in this cell, where the filled and empty levels at that k-point, which may be a defect's, lie within 0.5 eV, and the levels there are smeared by 0.05 eV. A mode's diffusivity sums its couplings to the others by the heat flux, and we gave that sum's delta function a Gaussian's standard deviation of 0.28 meV, which is four spacings of the lower half of the modes. The modes have Bose–Einstein statistics, and the structure is frozen at every temperature. Anharmonicity, the long free paths of sound waves, any electrons' heat and a film's interfaces are left out.", "known_error": "It usually reads low, and it failed its check on changes. For about 35 chalcogenide glasses and films at room temperature, it gave a median of about 0.75 of the measured value, and 0.6 to 1.15 for eight in ten. Most bulk selenides read about 0.7, as did Ge₂Sb₂Te₅, the best-measured film, while one laboratory's films and two Te-rich glasses mostly read high. It followed the changes among bulk Ge–Ga–Se glasses, but among like tellurides it did worse than assuming none. Other temperatures are unchecked, and many such glasses soften or crystallise below 600 K.", "cautions": ["Some of these results are doubtful; see the notes after them."], "at_300_k_w_per_m_k": 0.16, "along_x_y_and_z_at_300_k_w_per_m_k": [0.132, 0.153, 0.196], "by_temperature_w_per_m_k": {"100 K": 0.15, "150 K": 0.156, "200 K": 0.159, "250 K": 0.16, "300 K": 0.16, "400 K": 0.161, "500 K": 0.161, "600 K": 0.161}, "notes_on_the_results": {"cautions": ["In this cell, some interpolated modes away from Γ are imaginary, and are left out."]}}, "notes_on_the_results": {"remarks": ["2 of the 6 melts showed Bragg peaks at first, and ended amorphous only when cooled again, faster.", "1 of the 6 melts ended with crystallites or stacked layers, and is left out."]}, "run_times": ["r²SCAN+rVV10 relaxation, perturbation theory and Allen–Feldman sums in our DFT code (102 atoms): 2,937 s on 16 vCPUs (AMD EPYC)."]}